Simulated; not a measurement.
{"formula": "Ti2Rh3Zn", "space_group": "P-3m1", "property": "plasma frequency and Fermi velocity", "method": {"name": "r²SCAN", "program": "The DFT code and BoltzTraP2 26.3.1", "known_error": "In our tests on 28 metals, its plasma frequencies missed the measured ones by 13% in the median and were mostly too high, most of all in the magnets Fe and FeSn, at 1.7 and 2.6 times the measured."}, "notes": ["BoltzTraP2 interpolated the bands from 2234 irreducible k-points. The sums over the Fermi surface are at 300 K, without spin–orbit coupling. The plasma frequency is Drude's, unscreened. All electrons are taken to have one mean free path λ, which isn't calculated. Correlations that make electrons heavier are left out."], "structure": {"cell": {"a": 4.31, "c": 10.579}, "sites": [["Ti", "1a", 0, 0, 0], ["Ti", "1b", 0, 0, 0.5], ["Ti", "2d", "1/3", "2/3", 0.1795], ["Rh", "2c", 0, 0, 0.2459], ["Rh", "2d", "1/3", "2/3", 0.4191], ["Rh", "2d", "1/3", "2/3", 0.923], ["Zn", "2d", "1/3", "2/3", 0.6674]], "relaxed_in": "r²SCAN", "starting_structure": "a calculated one from the Alexandria database"}, "values": {"plasma_frequency_eV": 2.59, "rms_fermi_velocity_1e5_m_per_s": 2.02, "resistivity_times_mean_free_path_1e-16_ohm_m2": 16.4, "lowest_plasma_frequency_eV": 2.55, "highest_plasma_frequency_eV": 2.6, "resistivity_times_mean_free_path_along_best_axis_1e-16_ohm_m2": 15.7, "resistivity_times_mean_free_path_along_worst_axis_1e-16_ohm_m2": 16.9}, "ground_state": {"method": "r²SCAN", "program": "dft", "energy_above_hull_meV_per_atom": 16, "magnetic_order": "none"}, "notes_on_the_results": {"notes": ["The plasma frequency is 2.60 eV in the ab plane and 2.55 along c, with a root mean square of 2.59. On their own k-mesh, these sums have 0.89 states per eV and atom at the Fermi level.", "The resistivity times λ is 16.9 × 10⁻¹⁶ Ω m² in the ab plane and 15.7 along c, with a harmonic mean of 16.4."]}, "run_times": {"this_property": ["r²SCAN single point with band energies (12 atoms, 243 k-points, bands at 68 k-points): 20 s on 4 vCPUs (AMD EPYC).", "r²SCAN single point with band energies, 10 runs (12 atoms, 243 k-points): from 10 s (bands at 119 k-points) to 24 s (bands at 745 k-points) on 16 vCPUs, summing to 3.2 min.", "BoltzTraP2, band interpolation and Boltzmann transport, 5 runs (12 atoms, 7 bands): from 5 s (68 irreducible k-points) to 42 s (2,234 irreducible k-points) on 4 vCPUs (AMD EPYC), summing to 65 s.", "Together these used 57 vCPU-minutes."]}}